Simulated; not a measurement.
{"formula": "Sc3TiFe8", "space_group": "R3m", "property": "electric field gradients and quadrupole couplings", "method": {"name": "r²SCAN", "program": "dft", "known_error": "In our tests on 74 crystals, none a known magnet or with a U, 83 quadrupole couplings lay typically 10% from the measured ones, but small ones can be far off, and in four salts with nearly degenerate d orbitals Fe's Mössbauer splittings were mostly 1.6 to 3 times too large."}, "notes": ["The gradients are for atoms at rest. Vzz is the tensor's principal value of largest size. A coupling is the size of eQVzz/h, for the isotope's tabulated quadrupole moment Q (Stone, IAEA, INDC(NDS)-0833, 2021). A site's number counts its element's sites in the structure's order.", "The gradients are those of the magnetic state, whose order, uneven filling of the orbitals or slight distortion can give a site a gradient or an asymmetry that the structure's symmetry forbids. Where it makes a site's atoms differ, the largest is given. An NQR line leaves out the hyperfine field of that order, which would split it.", "The remaining notes are on the crystal's structure and ground state.", "r²SCAN can give a metal moments that are too large, or that the real one lacks, and can choose the wrong order."], "caution": "Some of these results are doubtful; see the notes after them.", "values": {"sites": {"Sc1": {"Vzz_1e21_V_per_m2": 0.13, "asymmetry": 0.0, "Vzz_axis": "along c (towards a neighbouring Sc)", "isotope": "45Sc", "quadrupole_coupling_size_MHz": 0.716, "highest_NQR_line_MHz": 0.153}, "Sc2": {"Vzz_1e21_V_per_m2": 0.05, "asymmetry": 0.0, "Vzz_axis": "along c (towards a neighbouring Sc)", "isotope": "45Sc", "quadrupole_coupling_size_MHz": 0.243, "highest_NQR_line_MHz": 0.052}, "Sc3": {"Vzz_1e21_V_per_m2": -0.13, "asymmetry": 0.0, "Vzz_axis": "along c (towards a neighbouring Ti)", "isotope": "45Sc", "quadrupole_coupling_size_MHz": 0.667, "highest_NQR_line_MHz": 0.143}, "Ti": {"Vzz_1e21_V_per_m2": -0.24, "asymmetry": 0.0, "isotope": "49Ti", "quadrupole_coupling_size_MHz": 1.45, "highest_NQR_line_MHz": 0.311}, "Fe1": {"Vzz_1e21_V_per_m2": -7.07, "asymmetry": 0.0}, "Fe2": {"Vzz_1e21_V_per_m2": -5.99, "asymmetry": 0.0}, "Fe3": {"Vzz_1e21_V_per_m2": -6.57, "asymmetry": 0.04}, "Fe4": {"Vzz_1e21_V_per_m2": -6.33, "asymmetry": 0.06}}}, "structure": {"cell": {"a": 4.947, "c": 24.233}, "sites": [["Sc", "3a", 0, 0, 0], ["Sc", "3a", 0, 0, 0.1255], ["Sc", "3a", 0, 0, 0.5013], ["Ti", "3a", 0, 0, 0.6258], ["Fe", "3a", 0, 0, 0.313], ["Fe", "3a", 0, 0, 0.8131], ["Fe", "9b", 0.1662, 0.8338, 0.8973], ["Fe", "9b", 0.1669, 0.8331, 0.3954]], "relaxed_in": "r²SCAN", "starting_structure": "a calculated one from the Alexandria database"}, "ground_state": {"method": "r²SCAN", "program": "dft", "energy_above_hull_meV_per_atom": 0, "magnetic_order": "ferrimagnetic"}, "notes_on_the_results": {"notes": ["At Ti, Fe1, Fe2, Fe3 and Fe4, a coarser mesh of k-points may change the gradient by up to a quarter, or by 0.04 × 10²¹ V/m² where it is small."]}, "run_times": {"this_property": ["r²SCAN single point with electric field gradients, 2 runs (12 atoms, spin-polarised): 38 s (500 k-points) and 66 s (1,323 k-points) on 16 vCPUs (AMD EPYC)."]}}